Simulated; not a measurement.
{"formula": "MoIr5", "space_group": "Cmmm", "property": "orbital make-up of the electronic states", "method": {"name": "r²SCAN, with Löwdin's projections of the states", "program": "our DFT code", "known_error": "In our tests on 61 crystals, our DFT code and VASP agreed within 0.05 eV on a centre and 1 point on a share nine times in ten, but another choice of orbitals often changes a share by 10 to 60% of itself, and typically moves a centre by 0.1 eV, or by 0.3 for an early metal's d and 0.7 for a metal's p."}, "notes": ["Our DFT code projects the states on free atoms' orbitals, made orthogonal by Löwdin's method, and our own script averages over energy, so counts and shares are approximate.", "A shell's centre is the mean energy of the middle 80% of its filled states, over all its element's atoms, and its marks are the means around their 10% and 90% points. Its count includes its share of the bonds, so a formally empty shell has one too.", "Energies are from the Fermi level, and states are counted down to −12 eV, or −17 for Mo 4d. A shell may have gaps between its marks, so its centre is a mean and needn't be a level. Weight in a distant band can pull a mark far out, and the centre too.", "Densities of states are of both spins, and are converged to about 5%, except beside narrow peaks and in dips. Those at the Fermi level are averaged over about 0.1 eV, so beside a steep edge they take in its tail.", "The rest of the states lies in shells that aren't named, such as most elements' outer s, or in no orbital, as between the atoms. Most metals' empty p shells aren't projected on, so their neighbours' counts and shares take in part of that weight.", "These states are calculated without spin–orbit coupling, which would split Ir 5d."], "structure": {"cell": {"a": 3.859, "b": 11.534, "c": 3.874}, "sites": [["Mo", "2a", 0, 0, 0], ["Ir", "2c", 0.5, 0, 0.5], ["Ir", "4i", 0, 0.3395, 0], ["Ir", "4j", 0, 0.1659, 0.5]], "relaxed_in": "r²SCAN", "starting_structure": "a calculated one from the Alexandria database"}, "values": {"filled_shells": {"Mo 4d": {"electrons_per_atom": 5.1, "centre_eV": -3.85, "lower_mark_eV": -6.9, "upper_mark_eV": -1.1}, "Ir 5d": {"electrons_per_atom": 7.8, "centre_eV": -3.82, "lower_mark_eV": -6.7, "upper_mark_eV": -1.0}}, "states_at_the_fermi_level_per_eV_per_atom": 0.66, "mean_states_per_eV_per_atom_in_ranges_from_the_fermi_level": {"−1.5 to 0 eV": 0.83, "−0.3 to 0 eV": 0.65, "0 to 0.3 eV": 0.69, "0 to 1.5 eV": 0.9}, "shares_at_the_fermi_level_percent": {"Ir 5d": 75, "Mo 4d": 18, "the rest": 7}, "states_at_the_fermi_level_per_eV_per_atom_of_its_element": {"Mo 4d": 0.72, "Ir 5d": 0.59}}, "ground_state": {"method": "r²SCAN", "program": "our DFT code", "energy_above_hull_meV_per_atom": 17, "magnetic_order": "none"}, "notes_on_the_results": {"notes": ["Within 1.5 eV of the Fermi level the density of states, per eV and atom and averaged over about 0.1 eV, is highest (1.12) at the lower end of that range. Within 1.5 eV of the Fermi level it is lowest (0.58) at −0.35 eV."]}, "run_times": {"this_property": ["Our DFT code, r²SCAN single point with density of states (6 atoms, 900 k-points, 5,508-point k-mesh for the density of states): 28 s on 16 vCPUs (AMD EPYC)."]}}